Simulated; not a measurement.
{"formula": "Os2NBr8", "space_group": "P-1", "property": "band gap", "method": {"name": "HSE06, without phonons or spin–orbit coupling", "program": "dft", "known_error": "In our one test on a magnet of a 4d or 5d metal HSE06's gap was about 2 eV wider than the measured one, and in 44 magnetic insulators of 3d metals it missed by 0.7 eV on average."}, "notes": ["Whether the gap is direct is judged in the zone of the magnetic cell, which is twice as large as the crystal's primitive cell and folds its bands.", "Spin–orbit coupling, which is left out, may change this gap.", "An atomic sphere holds only a third to three quarters of a 4d or 5d ion's spin.", "The remaining notes are on the crystal's structure and ground state.", "The magnetic orders were compared without spin–orbit coupling, which is strong on Os, and can change which is lowest.", "r²SCAN+rVV10 can choose the wrong magnetic order, or give one to a crystal that really has none."], "values": {"band_gap_eV": 0.74, "gap_type": "indirect", "least_direct_gap_eV": 0.79, "band_gap_with_spin_orbit_eV": null, "sizes_of_the_largest_moments_within_atomic_spheres_μB": {"Os": 0.44, "Br": 0.15, "N": 0.15}}, "structure": {"cell": {"a": 6.584, "b": 6.857, "c": 6.613, "alpha": 91.44, "beta": 84.08, "gamma": 82.62}, "sites": [["Os", "2i", 0.0486, 0.2311, 0.087], ["N", "1a", 0, 0, 0], ["Br", "2i", 0.1177, 0.5878, 0.2023], ["Br", "2i", 0.2164, 0.1162, 0.3814], ["Br", "2i", 0.2868, 0.6979, 0.7098], ["Br", "2i", 0.3768, 0.2082, 0.8749]], "relaxed_in": "r²SCAN+rVV10", "starting_structure": "a guess, made by putting other elements into another crystal's structure, and relaxing or resizing it with learned potentials"}, "ground_state": {"method": "r²SCAN+rVV10", "program": "dft", "energy_above_hull_meV_per_atom": 1, "band_gap_eV": 0.16, "band_gap_with_spin_orbit_eV": 0.11, "magnetic_order": "antiferromagnetic"}, "notes_on_the_results": {"notes": ["HSE06 with spin–orbit coupling isn't set up here for magnets. The change that the coupling makes in r²SCAN+rVV10 would leave a gap of 0.69 eV, but what it does to this partly filled shell there needn't hold in HSE06."]}, "run_times": {"this_property": ["HSE06 single point with band energies, 4 runs (22 atoms, 12 k-points, spin-polarised): from 58 s (bands at 4 k-points) to 1.7 min (bands at 15 k-points) on 32 vCPUs (Intel Xeon), summing to 5.5 min.", "PBEsol+U single point, 3 runs (22 atoms, 6 k-points, spin-polarised): 11 to 24 s each on 4 vCPUs (Intel Xeon), summing to 48 s.", "PBEsol+U search for the lowest filling of the orbitals (22 atoms, 6 k-points, spin-polarised, light settings): 36 s on 4 vCPUs (Intel Xeon).", "Together these used 3.0 vCPU-hours."]}}